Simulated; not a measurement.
{"material": "amorphous SiO₂/largely crystalline HfO₂ with an oxide layer of 75% Ge and 25% Mg", "family": "dipole layers between amorphous silica and largely crystalline hafnia", "design": {"dopant": "Mg", "codopant": "Ge", "share": 75}, "added_cations_1e14_per_cm2": {"Ge": 5.44, "Mg": 1.81}, "method": "Learned potentials made this structure. NEP89 quenched the two films, and PET-MAD relaxed them, and then, with every mass set to 25 u, melted the middle of the stack at 5000 K, held it at 3200 K for 4.5 ps, cooled it to 1400 K in 9 ps and then to 100 K, and relaxed it. r²SCAN at 500 eV (PAW, Γ point, dipole correction) then relaxed it for up to 12 steps, towards 0.12 eV/Å. Atoms tagged 0 stayed where the potentials put them, and those tagged 2 moved as one body. The undoped stacks' and crystalline oxides' values were calculated beforehand in the DFT code, with the same PAW files. A threshold shift is the vacuum step of a blank, which is the same stack with a layer of HfO₂, less this stack's.", "check_against_measurements": "This method missed its check: for six elements, differences between mean shifts were 0.32 V off, where 0.25 was allowed and predicting no change gives 0.44. That supports a large change's direction, and not its size. The other quantities are unchecked. No measured shift was compared for Ge.", "limits": "There is no silicon channel, gate metal or fixed charge, and the layer was put at the interface by hand. The potentials have no explicit long-range electrostatics. PET-MAD's energies favour large dipoles more than r²SCAN's do, so it probably exaggerates differences between layers. The slab's free faces can set its gap. The melt's height is fixed by an assumed volume for each oxide, which the added thickness mostly repeats.", "note": "This is one small glass. Its step scatters from glass to glass by 0.6 to 1.2 V, depending on the layer, so only the mean of many is a prediction. A state's shares are as the DFT code divides it among the atoms, and another division would give other shares.", "zero_of_the_shifts": "The blank only adds HfO₂ to HfO₂, which should shift nothing, yet its vacuum step lies 0.26 ± 0.05 V from that of the stack with no layer, for an unknown cause. So the zero of these shifts is unsure by about that much, and those from the blank were mostly more negative than the measured ones. This layer's mean shift is negative from the blank and positive from the stack with no layer, so the calculation doesn't show which way it moves a threshold.", "threshold_shift_of_all_cells_V": {"mean": -0.193, "standard_error": 0.07, "cells": 127, "mean_from_the_stack_with_no_layer": 0.063}, "r2SCAN": {"vacuum_step_hafnia_less_silica_eV": -0.81, "slab_gap_eV": 3.89, "highest_filled_state_shares": {"Si": 0.0, "O": 0.95, "Hf": 0.05, "Mg": 0.0, "Ge": 0.0}, "lowest_empty_state_shares": {"Si": 0.02, "O": 0.57, "Hf": 0.23, "Mg": 0.01, "Ge": 0.16}, "threshold_shift_V": -0.969, "largest_force_left_eV_per_angstrom": 0.119, "dopants": {"Ge": {"effective_coordination_number": 4.1, "oxygen_bond_angstrom": 1.774, "share_of_its_oxygens_on_Si": 0.23, "share_of_its_oxygens_on_Hf": 0.68}, "Mg": {"effective_coordination_number": 3.67, "oxygen_bond_angstrom": 1.997, "share_of_its_oxygens_on_Si": 0.5, "share_of_its_oxygens_on_Hf": 0.38}}, "Si_O_Si_bridges": 42, "oxygens_on_one_Si": 12, "O_O_bonds": 0}, "structure_from_the_learned_potentials": {"cell_angstrom": [10.5, 10.5, 29.0], "elements": "Si O O Si O O O O O O O O O O Si O O O O Si O Si O Si O O O Si O O Si O Si Si O O O O O Si O O Si Si Si Si Si O O O O O O Si Si O O O Si Si Si Si O O O O O O Si Si O O O O O Hf O O Hf Hf O O O Hf Hf O Hf O Hf O O Hf O O O O O O O O O O Hf Hf O Hf O Hf Hf Hf O O Hf O O O O O O O O Hf O O O O O O Hf O O Hf O Hf Hf O Hf O Hf Hf Hf O O O O O O O Mg O Ge O Ge Ge O O O Ge O O O O Mg Ge Ge O", "tags": "0110000011001011011111110101001001100110111010111110011011000011000001101222211212122212221112222212212111211111211122111211212112221111222121221111111111111111111111", "positions_angstrom": [[5.218, 5.362, 8.031], [8.767, 4.616, 18.05], [8.361, 3.626, 9.47], [4.324, 3.213, 6.142], [1.137, 1.319, 5.958], [6.629, 0.207, 6.161], [0.399, 10.289, 8.112], [4.559, 6.758, 7.472], [1.41, 6.214, 11.677], [0.362, 1.375, 13.945], [2.836, 3.386, 5.5], [2.194, 7.564, 6.688], [0.788, 8.044, 9.971], [7.838, 1.337, 8.278], [1.989, 3.986, 9.053], [9.579, 5.955, 10.113], [4.456, 1.588, 6.271], [9.096, 9.449, 9.78], [5.986, 7.181, 12.568], [9.516, 0.562, 13.618], [5.144, 5.285, 9.639], [4.54, 9.796, 9.527], [1.736, 8.165, 13.421], [4.742, 3.827, 10.369], [0.028, 6.51, 5.54], [9.601, 0.211, 12.047], [10.154, 7.907, 7.693], [0.089, 6.861, 10.953], [5.563, 3.87, 5.266], [4.366, 4.037, 7.565], [1.984, 1.45, 13.973], [4.326, 9.26, 6.32], [7.028, 4.199, 5.968], [9.607, 4.626, 9.135], [9.734, 7.629, 12.094], [3.38, 8.829, 8.684], [7.637, 2.713, 6.176], [5.584, 8.758, 10.212], [3.208, 3.399, 9.989], [1.472, 2.885, 6.237], [9.994, 7.06, 14.836], [7.436, 9.274, 11.84], [5.942, 8.628, 11.824], [0.607, 7.782, 6.37], [2.603, 7.11, 12.487], [0.201, 0.11, 6.491], [8.42, 10.261, 11.027], [4.782, 4.036, 11.952], [2.384, 0.84, 15.45], [2.623, 0.454, 12.858], [4.009, 0.311, 10.665], [1.792, 2.91, 7.828], [9.182, 0.542, 6.18], [5.181, 6.48, 13.815], [7.428, 2.281, 9.55], [9.522, 5.233, 7.589], [5.895, 2.794, 9.777], [0.442, 3.858, 9.636], [10.381, 8.952, 8.925], [7.81, 1.194, 6.676], [5.103, 0.162, 6.713], [3.623, 8.076, 7.259], [2.222, 5.539, 8.78], [7.698, 1.178, 10.713], [5.194, 0.178, 8.32], [0.514, 9.245, 5.656], [6.644, 5.122, 7.263], [0.252, 3.848, 5.764], [9.777, 5.136, 6.002], [4.156, 0.403, 12.315], [2.572, 2.932, 13.799], [8.309, 4.967, 5.28], [0.824, 1.845, 19.718], [5.461, 8.436, 21.909], [5.462, 5.716, 21.725], [1.964, 6.971, 23.306], [1.963, 5.717, 21.725], [5.045, 1.915, 15.855], [7.407, 3.078, 18.365], [5.459, 1.716, 23.298], [7.165, 4.324, 20.065], [3.709, 0.422, 23.663], [5.411, 8.844, 17.665], [7.21, 9.553, 22.195], [0.211, 4.308, 22.212], [1.958, 3.191, 21.916], [0.683, 8.528, 18.503], [7.207, 2.863, 23.732], [8.958, 1.716, 23.3], [8.96, 3.194, 21.919], [0.178, 4.489, 19.999], [4.497, 3.397, 13.804], [7.03, 6.761, 19.331], [7.21, 8.117, 23.728], [1.954, 0.467, 21.711], [8.965, 5.722, 21.731], [8.957, 0.469, 21.712], [1.963, 8.438, 21.908], [10.174, 4.55, 15.825], [0.208, 2.862, 23.734], [5.459, 0.465, 21.71], [7.271, 9.867, 20.074], [3.71, 4.306, 22.205], [2.565, 0.942, 19.555], [1.668, 4.932, 17.852], [5.442, 5.461, 19.445], [3.712, 8.119, 23.727], [1.758, 5.87, 19.711], [6.93, 1.219, 15.87], [0.371, 3.112, 18.329], [5.407, 3.661, 18.272], [3.592, 4.87, 20.089], [5.462, 6.969, 23.307], [0.178, 9.739, 20.078], [2.304, 7.484, 18.759], [4.448, 1.284, 18.602], [7.207, 0.421, 23.667], [3.714, 5.674, 23.679], [3.785, 9.807, 20.083], [4.984, 9.574, 12.731], [2.499, 2.473, 17.988], [3.712, 9.554, 22.191], [3.722, 4.002, 16.102], [10.471, 7.062, 19.82], [7.212, 5.674, 23.685], [3.409, 7.792, 11.325], [8.962, 8.44, 21.917], [8.994, 2.199, 19.13], [9.007, 0.26, 19.555], [5.461, 3.19, 21.913], [0.219, 5.675, 23.688], [1.957, 1.716, 23.299], [7.216, 9.544, 15.795], [5.526, 10.153, 19.107], [8.794, 5.921, 19.61], [4.495, 6.138, 17.752], [0.212, 9.556, 22.193], [0.206, 0.421, 23.668], [8.964, 6.972, 23.313], [9.058, 8.569, 16.211], [7.21, 4.308, 22.21], [1.952, 10.257, 18.095], [3.708, 2.863, 23.728], [0.216, 8.118, 23.727], [0.569, 9.238, 16.358], [9.624, 9.496, 14.258], [0.0, 1.581, 16.975], [8.214, 1.176, 14.297], [2.674, 7.104, 9.725], [5.732, 5.042, 14.295], [0.024, 8.124, 13.554], [2.141, 6.429, 15.795], [1.184, 0.382, 16.607], [6.176, 8.116, 16.295], [3.592, 6.218, 13.419], [7.589, 7.021, 16.325], [4.964, 1.622, 13.016], [0.454, 6.032, 16.076], [5.1, 7.551, 15.068], [7.522, 3.086, 16.329], [6.971, 1.008, 17.909], [9.122, 9.42, 18.01], [8.247, 4.942, 16.098], [3.15, 5.472, 16.887], [4.186, 2.657, 17.314], [10.142, 7.051, 17.314]]}, "structure_after_r2SCAN": {"cell_angstrom": [10.5, 10.5, 29.0], "elements": "Si O O Si O O O O O O O O O O Si O O O O Si O Si O Si O O O Si O O Si O Si Si O O O O O Si O O Si Si Si Si Si O O O O O O Si Si O O O Si Si Si Si O O O O O O Si Si O O O O O Hf O O Hf Hf O O O Hf Hf O Hf O Hf O O Hf O O O O O O O O O O Hf Hf O Hf O Hf Hf Hf O O Hf O O O O O O O O Hf O O O O O O Hf O O Hf O Hf Hf O Hf O Hf Hf Hf O O O O O O O Mg O Ge O Ge Ge O O O Ge O O O O Mg Ge Ge O", "tags": "0110000011001011011111110101001001100110111010111110011011000011000001101222211212122212221112222212212111211111211122111211212112221111222121221111111111111111111111", "positions_angstrom": [[5.218, 5.362, 8.031], [8.893, 4.475, 17.988], [8.356, 3.628, 9.47], [4.324, 3.213, 6.142], [1.137, 1.319, 5.958], [6.629, 0.207, 6.161], [0.399, 10.289, 8.112], [4.559, 6.758, 7.472], [1.419, 6.204, 11.661], [0.392, 1.381, 13.896], [2.836, 3.386, 5.5], [2.194, 7.564, 6.688], [0.792, 8.043, 9.96], [7.838, 1.337, 8.278], [1.979, 3.982, 9.05], [9.581, 5.954, 10.114], [4.456, 1.588, 6.271], [9.082, 9.437, 9.76], [6.02, 7.143, 12.511], [9.564, 0.536, 13.587], [5.152, 5.269, 9.636], [4.553, 9.784, 9.518], [1.811, 8.154, 13.384], [4.748, 3.805, 10.353], [0.028, 6.51, 5.54], [9.638, 0.179, 12.014], [10.154, 7.907, 7.693], [0.098, 6.859, 10.946], [5.563, 3.87, 5.266], [4.366, 4.037, 7.565], [2.012, 1.418, 13.934], [4.326, 9.26, 6.32], [7.028, 4.199, 5.968], [9.603, 4.626, 9.136], [9.768, 7.647, 12.085], [3.38, 8.829, 8.684], [7.637, 2.713, 6.176], [5.608, 8.745, 10.182], [3.204, 3.407, 9.98], [1.472, 2.885, 6.237], [10.095, 7.016, 14.773], [7.446, 9.27, 11.831], [5.962, 8.6, 11.795], [0.607, 7.782, 6.37], [2.645, 7.083, 12.447], [0.201, 0.11, 6.491], [8.432, 10.254, 11.02], [4.796, 3.983, 11.935], [2.432, 0.751, 15.376], [2.635, 0.433, 12.801], [4.038, 0.301, 10.653], [1.792, 2.91, 7.828], [9.182, 0.542, 6.18], [5.226, 6.433, 13.764], [7.432, 2.276, 9.551], [9.522, 5.233, 7.589], [5.895, 2.771, 9.761], [0.435, 3.851, 9.633], [10.381, 8.952, 8.925], [7.81, 1.194, 6.676], [5.103, 0.162, 6.713], [3.623, 8.076, 7.259], [2.2, 5.532, 8.761], [7.723, 1.18, 10.714], [5.194, 0.178, 8.32], [0.514, 9.245, 5.656], [6.644, 5.122, 7.263], [0.252, 3.848, 5.764], [9.777, 5.136, 6.002], [4.177, 0.368, 12.301], [2.619, 2.894, 13.778], [8.309, 4.967, 5.28], [0.922, 1.706, 19.69], [5.578, 8.299, 21.868], [5.579, 5.58, 21.684], [2.081, 6.835, 23.266], [2.08, 5.581, 21.684], [5.095, 1.783, 15.839], [7.521, 2.952, 18.307], [5.576, 1.579, 23.257], [7.286, 4.176, 20.019], [3.826, 0.286, 23.622], [5.521, 8.75, 17.639], [7.327, 9.417, 22.154], [0.328, 4.172, 22.172], [2.075, 3.054, 21.875], [0.794, 8.386, 18.453], [7.324, 2.726, 23.691], [9.074, 1.579, 23.26], [9.077, 3.058, 21.879], [0.286, 4.352, 19.961], [4.536, 3.347, 13.798], [7.153, 6.609, 19.304], [7.327, 7.981, 23.688], [2.071, 0.331, 21.671], [9.082, 5.586, 21.69], [9.074, 0.332, 21.671], [2.08, 8.301, 21.868], [10.257, 4.473, 15.699], [0.325, 2.726, 23.693], [5.576, 0.328, 21.67], [7.39, 9.767, 20.034], [3.827, 4.169, 22.164], [2.663, 0.799, 19.52], [1.766, 4.8, 17.811], [5.554, 5.326, 19.399], [3.829, 7.983, 23.686], [1.87, 5.734, 19.669], [6.976, 1.106, 15.828], [0.487, 2.972, 18.299], [5.517, 3.542, 18.225], [3.709, 4.735, 20.048], [5.578, 6.833, 23.267], [0.312, 9.598, 20.034], [2.413, 7.34, 18.702], [4.54, 1.183, 18.612], [7.324, 0.285, 23.627], [3.831, 5.538, 23.639], [3.89, 9.669, 20.044], [4.983, 9.52, 12.703], [2.588, 2.34, 17.949], [3.828, 9.418, 22.15], [3.82, 3.901, 16.073], [10.583, 6.919, 19.761], [7.328, 5.538, 23.644], [3.438, 7.753, 11.271], [9.078, 8.304, 21.876], [9.097, 2.063, 19.074], [9.143, 0.134, 19.526], [5.578, 3.053, 21.872], [0.336, 5.539, 23.647], [2.074, 1.579, 23.258], [7.306, 9.432, 15.752], [5.635, 10.054, 19.09], [8.911, 5.766, 19.567], [4.603, 6.024, 17.71], [0.329, 9.42, 22.152], [0.323, 0.284, 23.627], [9.08, 6.836, 23.272], [9.138, 8.473, 16.181], [7.327, 4.172, 22.169], [2.058, 10.13, 18.043], [3.825, 2.727, 23.688], [0.332, 7.982, 23.686], [0.665, 9.109, 16.306], [9.715, 9.485, 14.243], [0.104, 1.453, 16.943], [8.24, 1.115, 14.24], [2.667, 7.094, 9.692], [5.776, 4.997, 14.237], [0.102, 8.122, 13.528], [2.237, 6.324, 15.759], [1.282, 0.248, 16.563], [6.261, 8.007, 16.265], [3.637, 6.185, 13.363], [7.671, 6.913, 16.287], [4.998, 1.568, 13.016], [0.534, 5.945, 15.987], [5.176, 7.499, 15.017], [7.596, 2.967, 16.276], [7.039, 0.904, 17.854], [9.237, 9.314, 17.973], [8.342, 4.818, 16.045], [3.237, 5.37, 16.859], [4.274, 2.545, 17.298], [10.226, 6.933, 17.253]]}, "run_times": ["melt and quench of 2 cells with the learned potential PET-MAD, 64 runs (166 atoms): 1,960 to 6,501 s each on 4 vCPUs (AMD EPYC, Intel Xeon).", "r²SCAN relaxation, 128 runs (166 atoms): 92 to 930 s each on 16 vCPUs (AMD EPYC, Intel Xeon).", "HSE06 single point, 4 runs (166 atoms): 463 to 975 s each on 16 vCPUs (AMD EPYC, Intel Xeon)."]}